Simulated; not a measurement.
{"formula": "Na2Ti2As2O", "space_group": "I4/mmm", "property": "sound speeds, the Debye temperature, and rough estimates of the thermal conductivity", "method": {"name": "Christoffel's equation for sound, starting from the crystal as relaxed in optB88-vdW", "program": "VASP 6.6.1", "run_in": "optB88-vdW", "by_quantity": ["Debye temperature, longitudinal speed of sound, transverse speed of sound: optB88-vdW, from the elastic constants"], "in_general": "The elastic constants, from strained cells in the ground state's own method, give the speeds and the Debye temperature. Cahill's model gives the conductivity of a glass, and Slack's formula a rough one for the crystal, with no scattering calculated and the anharmonicity guessed from Poisson's ratio. In our test on 51 measured crystals, with r²SCAN's elastic constants, Slack's was typically off by a factor of 2.6, either way. The ground state's own program gives the stresses. Our own scripts fit the elastic constants to them, and apply the published formulas."}, "structure": {"cell": {"a": 4.057, "c": 15.232}, "sites": [["Na", "4e", 0, 0, 0.1816], ["Ti", "4c", 0, 0.5, 0], ["As", "4e", 0, 0, 0.3812], ["O", "2a", 0, 0, 0]], "relaxed_in": "optB88-vdW", "starting_structure": "a calculated one from the Materials Project"}, "values": {"longitudinal_sound_speed_of_a_polycrystal_in_km/s": 5.2, "shear_sound_speed_of_a_polycrystal_in_km/s": 2.79, "Debye_mean_of_the_sound_speeds_in_km/s": 3.08, "highest_sound_speed_in_any_direction_in_km/s": 6.19, "lowest_sound_speed_in_any_direction_in_km/s": 2.51, "acoustic_impedance_of_a_polycrystal_in_MRayl": 21.2, "Debye_temperature_from_the_elastic_constants_in_K": 350, "least_lattice_thermal_conductivity_at_300_K_by_Cahill's_model_in_W/(m_K)": 0.8, "lattice_thermal_conductivity_at_300_K_by_Slack's_formula_in_W/(m_K)": null}, "notes_on_the_results": {"notes": ["Sound, from the elastic constants by VASP's optB88-vdW: in a polycrystal 5.20 km/s lengthwise and 2.79 in shear, from a bulk modulus of 68.0 GPa, a shear modulus of 31.7 GPa and a density of 4.07 g/cm³. Its acoustic impedance is 21.2 MRayl.", "The three waves' speeds in km/s are 5.97, 3.00 and 2.56 along a; 4.52, 2.56 and 2.56 along c. Over all directions they range from 2.51 to 6.19.", "Debye temperature: 350 K, from a mean speed of 3.08 km/s, which is over the single crystal's directions and weights the slowest waves most.", "Cahill's model gives 0.80 W/(m K) at 300 K for the conductivity that its lattice would have as a glass, which is roughly the least that it could have.", "In optB88-vdW it is a metal, whose electrons carry and scatter heat, so Slack's estimate is left out."]}, "run_times": {"this_calculation": ["The learned potential PET-OMat, finite-difference Hessian to precondition DFT's relaxation, 4 runs (7 atoms): 12 s each on 4 vCPUs (AMD EPYC), summing to 48 s.", "VASP, optB88-vdW relaxation in a fixed cell for the elastic constants, 4 runs (7 atoms, 17×17×17 k-mesh, 3 steps): 39 to 79 min each on 16 vCPUs, summing to 4.0 h.", "Together these used 64 vCPU-hours."]}}